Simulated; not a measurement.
{"material": "amorphous W₇₆Zn₂₄", "nominal_atomic_percent": {"W": 76.0, "Zn": 24.0}, "how_its_cells_were_made": "The learned potential PET-MAD-S 1.6 cooled 6 melts of about 100 atoms (starting temperature 2700 to 3200 K) at 23 to 66 K/ps, with its pressure corrected to DFT's, to 45% of their starting temperature, and then to 300 K in a few ps. VASP, in r²SCAN at one k-point, without spin, then relaxed each glass's atoms and volume at 0 K. So fast a quench leaves more disorder than a real glass has, and the composition may really crystallise or unmix.", "cell": "Number 5 of 6. One cell's values scatter about the glass's.", "atoms_in_the_cell": {"W": 76, "Zn": 24}, "structure": {"method": "A learned potential's quench, relaxed in r²SCAN by VASP.", "cubic_cell_side_angstrom": 11.657, "positions_angstrom": {"W": [[10.81, 3.11, 11.01], [0.24, 6.81, 2.23], [2.81, 10.46, 1.42], [7.68, 7.0, 5.3], [7.09, 5.02, 0.37], [7.49, 0.22, 8.06], [6.66, 4.66, 3.07], [11.12, 4.56, 3.87], [4.98, 9.87, 8.04], [0.88, 4.71, 6.04], [5.95, 4.54, 5.68], [2.28, 5.43, 3.5], [8.58, 7.29, 11.23], [9.74, 7.04, 3.76], [4.32, 5.35, 10.75], [5.87, 7.26, 7.1], [9.99, 8.41, 1.56], [3.44, 8.08, 0.24], [0.81, 1.9, 5.81], [2.64, 2.36, 7.84], [2.8, 11.32, 6.89], [3.34, 6.5, 6.12], [0.7, 9.33, 2.97], [0.24, 11.31, 0.42], [6.53, 3.67, 9.81], [5.34, 10.25, 10.94], [7.08, 8.96, 9.47], [3.85, 2.85, 10.13], [2.3, 5.09, 8.33], [10.34, 0.59, 10.02], [0.0, 2.52, 8.37], [8.99, 4.93, 10.16], [8.65, 4.36, 4.57], [5.95, 1.99, 4.13], [7.8, 0.04, 4.66], [5.56, 2.84, 0.94], [4.9, 4.9, 8.11], [5.17, 8.95, 2.16], [8.36, 2.29, 11.51], [7.59, 9.31, 3.59], [7.46, 7.06, 2.2], [3.47, 1.34, 5.06], [7.45, 9.66, 6.58], [11.14, 5.03, 8.68], [9.37, 10.13, 8.38], [0.81, 0.38, 3.08], [4.27, 3.72, 3.34], [6.1, 1.24, 10.28], [2.69, 10.1, 10.44], [1.54, 2.86, 3.48], [2.99, 7.96, 3.33], [5.31, 6.83, 4.14], [5.96, 7.54, 11.57], [1.66, 7.04, 9.96], [3.58, 1.23, 2.49], [7.59, 9.55, 0.97], [9.52, 4.91, 1.59], [6.44, 0.37, 1.32], [4.66, 5.98, 1.7], [10.13, 1.63, 4.25], [0.58, 7.18, 4.77], [3.38, 3.9, 5.76], [11.23, 6.09, 11.34], [0.49, 10.94, 5.44], [8.86, 2.49, 8.75], [9.77, 0.29, 6.53], [1.51, 0.98, 10.08], [5.46, 2.31, 7.53], [1.52, 4.01, 10.45], [5.07, 9.1, 5.42], [4.37, 7.63, 9.31], [10.16, 3.36, 6.43], [7.89, 4.74, 7.46], [9.36, 11.57, 1.5], [10.6, 2.27, 1.87], [8.01, 2.32, 2.51]], "Zn": [[7.76, 2.28, 6.17], [10.63, 7.72, 9.26], [2.15, 5.92, 0.66], [10.15, 6.09, 6.29], [10.05, 10.44, 3.83], [8.59, 7.36, 7.9], [0.74, 7.14, 7.37], [2.95, 10.6, 4.08], [4.0, 0.39, 9.08], [10.04, 8.85, 5.89], [2.28, 8.94, 5.73], [0.55, 4.29, 1.41], [5.34, 11.13, 3.59], [3.1, 3.7, 1.01], [6.77, 6.28, 9.44], [1.44, 1.94, 0.84], [0.35, 11.52, 7.95], [9.83, 9.73, 11.02], [2.26, 8.98, 8.12], [0.75, 8.68, 0.28], [3.87, 0.72, 11.65], [8.0, 11.29, 10.7], [0.23, 9.83, 9.69], [5.54, 0.03, 6.15]]}}, "density": {"method": "The volume that VASP's r²SCAN gave after the learned potential's quench.", "known_error": "Against 31 measured amorphous metals it was 3% high on average, and its root-mean-square error in a change was 9%.", "g_per_cm3": 16.3}, "resistivity": {"method": "Calculated by the Kubo–Greenwood formula, in r²SCAN without spin, by our plane-wave PAW DFT code, at 500 eV on a shifted 3×3×3 mesh. The formula's delta function is broadened to a half-width of 0.1 eV at 1/e of its height. The conductivity is averaged over the axes. The structure is VASP's relaxed one, with no thermal motion, so the temperature enters only by the Fermi function. Spin–orbit coupling, localisation beyond the cell, and a real sample's impurities, voids and surfaces are left out.", "known_error": "It narrowly missed our bar on 93 measured amorphous metals with under 40% of Mn, Fe and Co. It was about 10% low on average, and the root-mean-square error of the logarithm was 26% (32% among films), against 53% for one constant. By a split made afterwards, the 71 that are based on transition metals give 21% against 28%, with 83% of clearly different pairs in the right order, where our bar is 85%. All ten that measure over 300 µΩ cm came out at 0.4 to 0.7 of that. Only one of the 93 held nitrogen, and none was a boride or phosphide of an early transition metal.", "cautions": ["Some of these results are doubtful; see the notes after them."], "at_300_k_microohm_cm": 173.0, "at_other_broadenings_microohm_cm": {"0.05 eV": 197.0, "0.2 eV": 169.0, "0.4 eV": 161.0}, "notes_on_the_results": {"cautions": ["In this cell, the program found no broadening at which the conductivity is level at 300 K.", "Among the checked alloys that were calculated at 100 to 200 µΩ cm, one constant did as well as this method (22%), so a small difference from another such alloy may not be real."]}}, "density_of_states": {"method": "Our sums over the same levels, in r²SCAN without spin, by our plane-wave PAW DFT code, each broadened by exp(−x²/s²) with s = 0.15 eV, and counting both spins.", "known_error": "It wasn't checked against measurements. A measured Sommerfeld coefficient is larger than the bare one, by the electrons' coupling to vibrations and spins.", "at_the_fermi_level_per_ev_and_atom": 0.53}, "run_times": ["r²SCAN ground state and Kubo–Greenwood sums in our DFT code (100 atoms): 284 s on 16 vCPUs (AMD EPYC)."]}